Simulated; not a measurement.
{"property": "XPS core-level shifts at a defect", "host": "monoclinic HfO₂", "formula": "HfO2", "space_group": "P2_1/c", "defect": "Ir on a site of Hf", "symbol": "Ir_Hf(-1)", "charge": -1, "series": ["Core-level shifts of the host's atoms around a guest on a site of Hf in monoclinic HfO₂"], "method": "Every value is calculated by DFT, and not measured, in the plane-wave PAW program VASP 6.6.1. The cell has 144 sites, on a lattice from r²SCAN in our DFT code, with one mean-value k-point, a cutoff of 410 eV and the PAW files Hf_sv_GW, Ir and O. The start is the lowest state of this charge in an earlier search of many sites, shapes and spins, in r²SCAN and HSE06. Its relaxation is in the meta-GGA r²SCAN, as a closed shell. That state's bonds, charges and core levels are used to choose at most three atoms, within 5.5 Å of the defect. On that structure, r²SCAN, the screened hybrid HSE06 and the GGA PBEsol give each one's binding energy as the difference of two total energies (ΔSCF), without and with a whole core hole. Its electron leaves the cell, the valence electrons relax, and the atoms and the other core electrons are held. The hole has no spin, and there is no spin–orbit coupling. Such an energy holds a constant of the PAW file, so only its shift is given, from a reference in the same supercell. Our own code aligns each cell with the perfect one by its far atoms' core levels, and takes out the potential of a charged defect's images, as Kumagai and Oba's point charges (Phys. Rev. B 89, 195205) in the crystal's calculated static permittivity. Bader charges are from critic2, with the smooth valence density summed in the whole density's basins, so they can differ from all-electron ones. The warm-ups start from neutral atoms' density, which in a charged cell draws a harmless warning from VASP's mixer (BRMIX).", "definitions": "A positive shift is to a higher binding energy. It's that between two peaks of one sample, with one Fermi level, in the limit of few defects. A defect that moves the Fermi level also moves all the peaks together, which isn't counted. A charged defect's own potential is counted, with no screening by free carriers or by a nearby defect of the other sign. The initial-state part is from the Kohn–Sham core level in the ground state, and the screening part is the rest, which is negative where the electrons screen the hole better than at the reference. The final state is the one that an SCF with a closed shell reached, and there are no satellites, widths or intensities. Few atoms lie beside a dilute defect, so a shift doesn't show that its peak could be seen. A small v is a vacancy.", "lab_check": "This method missed its lab check, whose mark was a mean miss of 25%. On 36 shifts of a host's atom with one or two known bonds changed, r²SCAN's mean miss was 0.63 eV, or 56% of the measured shifts' mean size (59% in HSE06 and 52% in PBEsol). Of the 34 that were measured at 0.3 eV or more, it gave 33 the right sign and 1 almost no shift, but it gave the smaller shift of Si–H in silicon the wrong sign. All are lines of O, C, Si, Ge or As, so no metal's line was checked, and none was measured at a lone defect in a bulk crystal. They are of the same bond at a surface, at an interface or in a film, where its strain, screening and charge differ. Our shift was too large in 13 of the 14 where our defect was charged (mostly O–H), and too small in 15 of the 22 where it was neutral. On 6 shifts between two forms of a guest, mostly in heavily doped or implanted samples, r²SCAN's mean miss was 2.55 eV (89%), with every sign right. Most of that miss is from two shifts in SiO₂ between forms of opposite charge, which it made about 2.5 times too large.", "known_error": "In our tests in r²SCAN, a cell about twice as large moved 35 shifts at 16 charged defects by a mean 0.02 eV (1.5% of their mean size) and at most 0.08, and 12 shifts at 6 neutral ones by a mean 0.04 eV (6%) and at most 0.15, at a deep defect in silicon. A cutoff of 600 eV with harder PAW files for the light elements moved 20 shifts by a mean 0.01 eV (0.7%). Like atoms' core levels in the perfect cells differ by up to 0.04 eV, and mostly by under 0.01, so a shift of under 0.1 eV means little. Searching 47 defects again, with three times the random moves, found a state that was over 0.1 eV lower at 5 of their 154 stable charges (3%), all in oxides.", "notes": ["Ir's own line isn't given, as this defect is the reference for Ir's other forms in this crystal.", "In our tests on a few gas molecules, this PAW file for Hf, with its frozen core, made Hf 4f shifts from the HfO₂ molecule's line about 0.3 eV (19%) larger than all-electron ΔSCF's in PySCF."], "lines": [{"line": "O 1s", "atom": "O3", "which": "the O whose bonds the defect changes most, or one of several such, which is on or near a site of its own, 2.0 Å from the nearest part of the defect", "neighbours_in_r²SCAN": "1 Ir at 2.02 Å and 2 Hf at 2.03 to 2.07 Å", "Bader_charge_in_r²SCAN_e": -1.16, "against": "the line of O on the same kind of site in the perfect crystal", "shift_eV": {"r²SCAN": 0.11, "HSE06": 0.1, "PBEsol": 0.16}, "shift_from_the_mean_line_of_all_its_sites_eV": {"r²SCAN": -0.13, "HSE06": -0.16, "PBEsol": -0.08}, "agreement_between_methods": "The three methods don't settle the sign, as at least one is within 0.1 eV of zero. They span 0.06 eV, or 49% of their mean size.", "parts_in_r²SCAN_eV": {"initial_state": 0.32, "screening": -0.21}, "alignment_and_images_included_in_r²SCAN_eV": -0.23, "reference_sites_in_r²SCAN": [{"share": 0.5, "neighbours": "4 Hf at 2.14 to 2.25 Å", "Bader_charge_e": -1.35, "shift_from_the_mean_eV": 0.24}, {"is_this_atom's": true, "share": 0.5, "neighbours": "3 Hf at 2.04 to 2.14 Å", "Bader_charge_e": -1.29, "shift_from_the_mean_eV": -0.24}]}, {"line": "O 1s", "atom": "O8", "which": "of the O at and around the defect, the one with the largest initial-state shift, which is on or near a site of its own, 2.9 Å from the nearest part of the defect", "neighbours_in_r²SCAN": "3 Hf at 2.06 to 2.11 Å", "Bader_charge_in_r²SCAN_e": -1.29, "against": "the line of O on the same kind of site in the perfect crystal", "shift_eV": {"r²SCAN": -0.96, "HSE06": -0.99, "PBEsol": -0.92}, "shift_from_the_mean_line_of_all_its_sites_eV": {"r²SCAN": -0.71, "HSE06": -0.73, "PBEsol": -0.68}, "agreement_between_methods": "The three methods agree on the sign. They span 0.07 eV, or 7% of their mean size.", "parts_in_r²SCAN_eV": {"initial_state": -0.93, "screening": -0.03}, "alignment_and_images_included_in_r²SCAN_eV": -0.23, "reference_sites_in_r²SCAN": [{"is_this_atom's": true, "share": 0.5, "neighbours": "4 Hf at 2.14 to 2.25 Å", "Bader_charge_e": -1.35, "shift_from_the_mean_eV": 0.24}, {"share": 0.5, "neighbours": "3 Hf at 2.04 to 2.14 Å", "Bader_charge_e": -1.29, "shift_from_the_mean_eV": -0.24}]}, {"line": "Hf 4f", "atom": "Hf16", "which": "of the Hf at and around the defect, the one with the largest initial-state shift, which is on or near a site of its own, 3.6 Å from the nearest part of the defect", "neighbours_in_r²SCAN": "7 O at 2.04 to 2.28 Å", "Bader_charge_in_r²SCAN_e": 2.64, "against": "the line of Hf in the perfect crystal", "shift_eV": {"r²SCAN": -0.45, "HSE06": -0.44, "PBEsol": -0.45}, "agreement_between_methods": "The three methods agree on the sign. They span 0.01 eV, or 2% of their mean size.", "parts_in_r²SCAN_eV": {"initial_state": -0.4, "screening": -0.05}, "alignment_and_images_included_in_r²SCAN_eV": -0.22, "reference_sites_in_r²SCAN": [{"neighbours": "7 O at 2.04 to 2.25 Å", "Bader_charge_e": 2.65}]}], "structure_in_r²SCAN": {"shape": "One Ir lies 0.30 Å from a 7-fold site of Hf, with 6 O at 2.00 to 2.22 Å.", "largest_force_eV_per_Å": 0.03, "triplet_above_the_closed_shell_at_this_structure_and_k_point_eV": 1.99, "nearest_and_most_shifted_atoms": {"columns": "atom, x, y and z (Å from the defect's middle), Bader charge (e), and initial-state shift (eV; Hf 4f and O 1s) from its own site in the perfect crystal, or for one of the defect's own atoms from its reference", "rows": ["Ir1 0.000 0.000 0.000 +1.39 –", "O2 1.743 -0.990 0.013 -1.17 +0.14", "O3 0.722 0.837 1.688 -1.16 +0.32", "O4 -1.134 -1.472 0.965 -1.25 +0.16", "O5 1.032 1.558 -0.954 -1.19 -0.12", "O6 -1.671 1.208 0.695 -1.27 -0.14", "O7 -0.741 -1.256 -1.669 -1.27 -0.26", "O8 -1.400 1.349 -2.107 -1.29 -0.93", "Hf9 2.411 -0.332 1.913 +2.64 -0.15", "Hf10 -0.524 2.299 2.336 +2.64 -0.16", "Hf11 -2.713 -0.300 1.905 +2.65 -0.15", "Hf12 -2.265 -2.419 -0.706 +2.65 -0.20", "O13 1.199 -1.803 2.642 -1.30 -0.15", "Hf14 -2.267 2.672 -0.717 +2.66 -0.31", "O15 -3.484 -0.974 0.042 -1.29 -0.17", "Hf16 0.318 2.219 -2.848 +2.64 -0.40", "Hf17 -1.862 -0.265 -3.293 +2.64 -0.38", "Hf18 2.838 -2.490 -0.710 +2.63 -0.31", "O19 -3.111 3.438 -2.568 -1.29 -0.30", "O20 -3.478 4.200 0.037 -1.30 -0.27"]}, "primitive_cell_Å": ["5.1136 0.0000 -0.0068", "0.0000 5.1816 0.0000", "-0.8647 0.0000 5.2237"], "supercell_matrix": [[-1, 2, -1], [1, 2, 1], [2, -1, -1]], "nearest_image_Å": 12.4}, "run_times": ["r²SCAN relaxation in VASP, with core levels and a triplet's single point (144 atoms): 1,162 s on 16 vCPUs (AMD EPYC).", "r²SCAN relaxation of the perfect cell in VASP, with core levels and Bader charges (144 atoms): 341 s on 16 vCPUs (AMD EPYC).", "r²SCAN single point in VASP, and its Bader charges in critic2, 2 runs (144 atoms): 274 to 336 s each on 16 vCPUs (AMD EPYC).", "r²SCAN single points without a core hole and with each, in VASP, from a semilocal warm-up, 3 runs (144 atoms): 580 to 1,010 s each on 16 vCPUs (AMD EPYC).", "HSE06 single point without a core hole, in VASP, from a semilocal warm-up, 2 runs (144 atoms): 1,096 to 1,537 s each on 16 vCPUs (Intel Xeon).", "HSE06 single point with a core hole, in VASP, from a semilocal warm-up, 6 runs (144 atoms): 1,254 to 1,694 s each on 16 vCPUs (AMD EPYC, Intel Xeon).", "PBEsol single points without a core hole and with each, in VASP, from a semilocal warm-up, 3 runs (144 atoms): 370 to 834 s each on 16 vCPUs (AMD EPYC, Intel Xeon).", "PBEsol single point without a core hole, in VASP, from a semilocal warm-up (144 atoms): 222 s on 16 vCPUs (AMD EPYC)."]}